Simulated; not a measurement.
{"formula": "Ru5Ir", "space_group": "Cm", "property": "plasma frequency and Fermi velocity", "method": {"name": "r²SCAN", "program": "The DFT code and BoltzTraP2 26.3.1", "known_error": "In our tests on 28 metals, its plasma frequencies missed the measured ones by 13% in the median and were mostly too high, most of all in the magnets Fe and FeSn, at 1.7 and 2.6 times the measured."}, "notes": ["BoltzTraP2 interpolated the bands from 16221 irreducible k-points. The sums over the Fermi surface are at 300 K, without spin–orbit coupling. The plasma frequency is Drude's, unscreened. All electrons are taken to have one mean free path λ, which isn't calculated. Correlations that make electrons heavier are left out."], "caution": "The crystal's structure or ground state is in some doubt; see the notes after the results.", "structure": {"cell": {"a": 9.759, "b": 2.709, "c": 6.353, "beta": 103.58}, "sites": [["Ru", "2a", 0, 0, 0], ["Ru", "2a", 0.0551, 0, 0.6084], ["Ru", "2a", 0.334, 0, 0.6642], ["Ru", "2a", 0.3898, 0, 0.2795], ["Ru", "2a", 0.6667, 0, 0.334], ["Ir", "2a", 0.7227, 0, 0.9439]], "relaxed_in": "r²SCAN", "starting_structure": "a calculated one from the Alexandria database"}, "values": {"plasma_frequency_eV": 8.04, "rms_fermi_velocity_1e5_m_per_s": 6.63, "resistivity_times_mean_free_path_1e-16_ohm_m2": 5.22, "lowest_plasma_frequency_eV": 7.5, "highest_plasma_frequency_eV": 8.36, "resistivity_times_mean_free_path_along_best_axis_1e-16_ohm_m2": 4.6, "resistivity_times_mean_free_path_along_worst_axis_1e-16_ohm_m2": 6.14}, "ground_state": {"method": "r²SCAN", "program": "dft", "energy_above_hull_meV_per_atom": 6, "magnetic_order": "none"}, "notes_on_the_results": {"notes": ["The plasma frequency is 8.36 eV at 6° from [10−1], 8.23 along b and 7.50 at 23° from the normal to the ab plane, with a root mean square of 8.04. On their own k-mesh, these sums have 0.76 states per eV and atom at the Fermi level.", "The resistivity times λ is 4.60 × 10⁻¹⁶ Ω m² at 7° from [10−1], 5.15 along b and 6.14 at 22° from the normal to the ab plane, with a harmonic mean of 5.22.", "The remaining notes are on the crystal's structure and ground state.", "Another structure of this formula, one from Alexandria in space group P-62m, lies 6 meV per atom below the crystal."]}, "run_times": {"this_property": ["r²SCAN single point with band energies (6 atoms, 576 k-points, bands at 262 k-points): 62 s on 4 vCPUs (Intel Xeon).", "r²SCAN single point with band energies, 25 runs (6 atoms, 576 k-points): from 11 s (bands at 320 k-points) to 38 s (bands at 1,247 k-points) on 16 vCPUs, summing to 8.9 min.", "BoltzTraP2, band interpolation and Boltzmann transport, 3 runs (6 atoms): from 15 s (11 bands, 262 irreducible k-points) to 34 s (12 bands, 1,926 irreducible k-points) on 4 vCPUs (Intel Xeon), summing to 68 s.", "BoltzTraP2, band interpolation and Boltzmann transport, 2 runs (6 atoms, 12 bands): 1.8 min (6,282 irreducible k-points) and 16 min (16,221 irreducible k-points) on 32 vCPUs.", "Together these used 12 vCPU-hours."]}}